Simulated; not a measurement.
{"series": "Responses to fields and strains: HfO2 with 4 La on cation sites and 2 anion vacancies, in a cell of 32 formula units, as a (111) film", "what_changes": "the strain", "about": "These values are gathered from the members' own records, and the series may have further members that aren't given here. A pair of members is compared in the methods that have both. The methods disagree on it if two put it in opposite orders, each by more than any stated margin, and it's otherwise too close to tell if one is within that margin. Signs are counted likewise. A percentage is null where the mean size is within the margin. Agreement between methods doesn't show that they're right.", "quantities": [{"quantity": "the tetragonal phase's static permittivity normal to the film, with its fourfold axis at about 55° to the film's normal", "methods_and_checks": ["DFT, for one domain at 0 K, from structures that the learned potential PET-MAD proposed. Each functional has its own relaxations. Against measurements, the static permittivity of stress-free cells in r²SCAN+rVV10 had errors of −31 to +145% (8 values) in HfO2 and its alloys and −11 to +27% (6 values) in ZrO2 and its alloys."], "members": [{"member": "0%", "note": "In r²SCAN+rVV10 it's nearer to the cubic phase than to the tetragonal one. In every method the tetragonal cell has distorted with the cell's own period, and only 33 to 52% of the Hf and Zr that could have eight bonds keep them. That can halve its permittivity.", "r²SCAN+rVV10": 26.7, "r²SCAN": 28.2, "PBEsol": 28.2, "LDA": 27.7}, {"member": "2%", "note": "In every method the tetragonal cell has distorted with the cell's own period, and only 5 to 24% of the Hf and Zr that could have eight bonds keep them. That can halve its permittivity.", "r²SCAN+rVV10": 24.3, "r²SCAN": 23.5, "PBEsol": 26.7, "LDA": 24.8}], "agreement": {"margin": 0.3, "all methods": {"on_each_member's_sign": {"agree": 2, "disagree": 0}, "on_each_pair's_order": {"agree": 1, "disagree": 0}}, "r²SCAN against r²SCAN+rVV10": {"on_each_member's_sign": {"agree": 2, "disagree": 0}, "on_each_pair's_order": {"agree": 1, "disagree": 0}, "mean_difference": 0.35, "mean_absolute_difference_as_percent_of_the_mean_size": 4.5, "mean_absolute_difference_in_changes_between_members_as_percent_of_their_mean_size": 95.8}, "PBEsol against r²SCAN+rVV10": {"on_each_member's_sign": {"agree": 2, "disagree": 0}, "on_each_pair's_order": {"agree": 1, "disagree": 0}, "mean_difference": 1.95, "mean_absolute_difference_as_percent_of_the_mean_size": 7.6, "mean_absolute_difference_in_changes_between_members_as_percent_of_their_mean_size": 37.5}, "LDA against r²SCAN+rVV10": {"on_each_member's_sign": {"agree": 2, "disagree": 0}, "on_each_pair's_order": {"agree": 1, "disagree": 0}, "mean_difference": 0.75, "mean_absolute_difference_as_percent_of_the_mean_size": 2.9, "mean_absolute_difference_in_changes_between_members_as_percent_of_their_mean_size": 20.8}}}]}